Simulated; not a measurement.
{"formula": "La2NiAu2", "space_group": "C2/m", "property": "relaxed structure and formation energy", "method": {"name": "r²SCAN", "program": "our DFT code", "known_error": "On alloys and other crystals with few anions or none in our tests, it missed measured formation enthalpies by 0.05 eV per atom and volumes by 1.5% on average. Its competing phases and elements may have used any of our builds. Put on one zero, their energies agreed within 0.13 meV per atom in nine of ten, but about one magnetic run in fifty ended in another state."}, "notes": ["A learned potential took the relaxation's first steps, and DFT finished it. No distortion of lower symmetry was looked for, except any that an order of spins or orbitals brings, so the crystal may be unstable against one.", "The values with spin–orbit coupling rest on a further run, with no atom moved. All the others leave it out. In our tests on six compounds, our DFT code and VASP differed by 0.01 eV per atom on average in the coupling's effect on the formation energy.", "The hull is built from a list of measured and predicted phases of these elements, in the same method. Most of those were relaxed by a learned potential and then loosely by DFT, which in a few left the potential's cell as it was.", "In our tests the cohesive energies of 22 transition metals missed by 0.4 eV per atom on average, and a compound carries its elements' errors in proportion.", "The states at the Fermi level are averaged over about 0.1 eV.", "A label such as La1 counts that element's sites, in the structure's order.", "The formation energy is relative to double hcp La, ferromagnetic fcc Ni and fcc Au.", "Our list of phases has no other structure of this formula, so none was compared."], "structure": {"cell": {"a": 11.276, "b": 4.038, "c": 11.847, "beta": 116.16}, "sites": [["La", "4i", 0.0543, 0, 0.3571], ["La", "4i", 0.192, 0, 0.1155], ["Ni", "4i", 0.2861, 0, 0.6958], ["Au", "4i", 0.3633, 0, 0.4143], ["Au", "4i", 0.4718, 0, 0.1175]], "relaxed_in": "r²SCAN", "before_relaxation": {"source": "a calculated one from the Alexandria database", "space_group": "C2/m", "cell": {"a": 11.312, "b": 4.058, "c": 11.888, "beta": 115.6}, "sites": [["La", "4i", 0.052, 0, 0.3563], ["La", "4i", 0.1915, 0, 0.1163], ["Ni", "4i", 0.2884, 0, 0.6972], ["Au", "4i", 0.3631, 0, 0.416], ["Au", "4i", 0.4693, 0, 0.1163]]}}, "values": {"formation_energy_eV_per_atom": -0.712, "energy_above_hull_meV_per_atom": 30, "cohesive_energy_eV_per_atom": 4.58, "band_gap_eV": 0.0, "states_at_fermi_level_per_eV_per_atom": 0.54, "unenhanced_sommerfeld_coefficient_mJ_per_K2_per_mol_of_atoms": 1.28, "density_g_per_cm3": 10.02, "volume_Å3_per_atom": 24.21, "magnetic_order": "none", "formation_energy_with_spin_orbit_eV_per_atom": -0.732, "band_gap_with_spin_orbit_eV": 0.0, "states_at_fermi_level_with_spin_orbit_per_eV_per_atom": 0.56, "dimensions_of_bonding": 3, "is_polar": false, "nearest_neighbours_Å": {"Ni–Au": 2.58, "La–Ni": 2.94}, "neighbours": {"La1": "4 Ni (2 at 2.95, 1 at 3.61 and 1 at 3.70 Å), 7 Au at 3.17 to 3.27 Å and 1 La at 3.81 Å", "La2": "2 Ni at 2.94 Å, 6 Au at 3.14 to 3.26 Å and 6 La at 3.81 to 4.05 Å", "Ni": "3 Au (2 at 2.58 and 1 at 2.65 Å) and 6 La (4 at 2.94 to 2.95 and 2 at 3.61 to 3.70 Å)", "Au1": "2 Ni at 2.58 Å (103° apart), 1 Au at 2.85 Å and 6 La at 3.17 to 3.24 Å", "Au2": "1 Ni at 2.65 Å, 1 Au at 3.12 Å and 7 La at 3.14 to 3.27 Å"}, "lowest_mixture_of_other_formulas": [{"formula": "LaAu", "space_group": "Cmcm", "share_of_atoms": 0.48, "formation_energy_eV_per_atom": -0.9, "structure_is_from": "the Materials Project"}, {"formula": "La3Au4", "space_group": "R-3", "share_of_atoms": 0.28, "formation_energy_eV_per_atom": -0.904, "structure_is_by_analogy": true}, {"formula": "LaNi5", "space_group": "P6/mmm", "share_of_atoms": 0.24, "formation_energy_eV_per_atom": -0.235, "structure_is_from": "the Materials Project"}], "energy_above_that_mixture_meV_per_atom": 30}, "notes_on_the_results": {"notes": ["The relaxed crystal is itself among the listed phases, one from Alexandria.", "No lower state came from starting with parallel spins."]}, "run_times": {"relaxation_and_ground_state": ["The learned potential PET-OMat, first guess at the structure, which DFT may not use (10 atoms): 10 s on 4 vCPUs (AMD EPYC).", "Our DFT code, r²SCAN single point, 2 runs (10 atoms): 15 s (144 k-points, light settings) and 29 s (40 k-points, spin-polarised) on 4 vCPUs (AMD EPYC).", "Our DFT code, r²SCAN single point, 3 runs (10 atoms): from 11 s (144 k-points, spin-polarised, light settings) to 14 s (384 k-points) on 16 vCPUs (AMD EPYC), summing to 37 s.", "Our DFT code, r²SCAN relaxation (10 atoms, 180 k-points, 6 steps): 23 s on 16 vCPUs (AMD EPYC).", "Our DFT code, r²SCAN single point with band energies (10 atoms, 200 k-points, bands at 283 k-points): 26 s on 16 vCPUs (AMD EPYC).", "Our DFT code, r²SCAN single point with density of states (10 atoms, 100 k-points, 800-point k-mesh for the density of states): 16 s on 16 vCPUs (AMD EPYC).", "Our DFT code, r²SCAN+SOC single point with density of states (10 atoms, 100 k-points, 800-point k-mesh for the density of states): 39 s on 16 vCPUs (AMD EPYC).", "Together these used 41 vCPU-minutes."]}}